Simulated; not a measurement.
{"formula": "Ba2SrTeO6", "space_group": "Fm-3m", "property": "infrared spectrum", "method": {"name": "r²SCAN, from the harmonic vibrations at Γ and the Born charges", "program": "dft", "known_error": "In our tests of r²SCAN on 200 measured infrared and Raman lines of 41 crystals, half of the frequencies were within 1.6% and nine in ten within 7%, soft ones worst, but no intensity was compared with a measurement."}, "notes": ["By symmetry, the optical modes are A1g + Eg + 2T2g, seen in Raman spectra alone; 4T1u, seen in infrared spectra alone; and T1g + T2u, seen in neither.", "Only a few kinds of bond are examined in naming a mode's motion, so it may also stretch others.", "The lines are at their harmonic, transverse frequencies, and a negative one is imaginary. Stability away from Γ wasn't calculated. Intensities are areas, averaged over directions and for a mole of the formula as it's written. A relative one has the largest as 100, and is null where symmetry forbids the line. Only the main shares of the kinetic energy are given.", "The values leave out spin–orbit coupling.", "The remaining notes are on the crystal's structure and ground state.", "The gap in r²SCAN is typically 20 to 30% too narrow, by our tests."], "caution": "Some of these results are doubtful; see the notes after them.", "structure": {"cell": {"a": 8.605}, "sites": [["Ba", "8c", 0.25, 0.25, 0.25], ["Sr", "4a", 0, 0, 0], ["Te", "4b", 0.5, 0.5, 0.5], ["O", "24e", 0.2761, 0, 0]], "relaxed_in": "r²SCAN", "starting_structure": "a calculated one from the Open Quantum Materials Database"}, "values": {"infrared_active_lines": 4, "strongest_line_cm-1": null, "as_calculated_for_the_unstable_structure": {"strongest_line_cm-1": 661, "its_intensity_km_per_mol": 2660, "total_intensity_km_per_mol": 6591, "highest_polar_longitudinal_frequency_cm-1": 735, "lines": [{"frequency_cm-1": -102, "symmetry": "T1g", "relative_intensity": null, "raman_active": false, "kinetic_energy": "O 100%", "motion": "turns TeO₆ groups"}, {"frequency_cm-1": 84, "symmetry": "T1u", "relative_intensity": 38, "raman_active": false, "kinetic_energy": "Ba 52%, O 23%, Te 20%"}, {"frequency_cm-1": 84, "symmetry": "T2g", "relative_intensity": null, "raman_active": true, "kinetic_energy": "Ba 99%"}, {"frequency_cm-1": 199, "symmetry": "T1u", "relative_intensity": 35, "raman_active": false, "kinetic_energy": "Sr 76%, O 17%"}, {"frequency_cm-1": 235, "symmetry": "T2u", "relative_intensity": null, "raman_active": false, "kinetic_energy": "O 100%", "motion": "bends TeO₆ groups"}, {"frequency_cm-1": 365, "symmetry": "T1u", "relative_intensity": 74, "raman_active": false, "kinetic_energy": "O 52%, Te 45%", "motion": "bends TeO₆ groups"}, {"frequency_cm-1": 386, "symmetry": "T2g", "relative_intensity": null, "raman_active": true, "kinetic_energy": "O 99%", "motion": "bends TeO₆ groups"}, {"frequency_cm-1": 621, "symmetry": "Eg", "relative_intensity": null, "raman_active": true, "kinetic_energy": "O 100%", "motion": "stretches Te–O antisymmetrically"}, {"frequency_cm-1": 661, "symmetry": "T1u", "relative_intensity": 100, "raman_active": false, "kinetic_energy": "O 91%", "motion": "stretches Te–O antisymmetrically"}, {"frequency_cm-1": 752, "symmetry": "A1g", "relative_intensity": null, "raman_active": true, "kinetic_energy": "O 100%", "motion": "stretches Te–O symmetrically"}]}}, "ground_state": {"method": "r²SCAN", "program": "dft", "energy_above_hull_meV_per_atom": 8, "magnetic_order": "none"}, "notes_on_the_results": {"notes": ["No line or strength counts as a value, since the structure is unstable.", "The Born charges, as means over directions and each element's atoms, are 2.71 for Ba, 2.79 for Sr, 4.87 for Te and −2.18 for O. A line's dipole needn't follow from the mean Born charges, since their principal values run from −2.87 to −1.84 for O. A flat surface's strongest phonon polariton, at which the permittivity is −1, lies at 716 cm⁻¹.", "An imaginary frequency means that in r²SCAN the crystal would distort along that vibration. Moving the atoms along the vibration at 102i cm⁻¹ would lower the space group to I4/m, R-3 or C2/m, or further, depending on how its components are combined.", "The remaining notes are on the crystal's structure and ground state.", "The crystal lies 8 meV per atom above another structure of this formula, one from the Materials Project in space group R-3."]}, "run_times": {"this_property": ["r²SCAN DFPT Γ-point phonons, permittivity and Born charges with their ground state (10 atoms, 4×4×4 k-mesh, further k-points of its own for the field's response): 43 s on 4 vCPUs (Intel Xeon)."]}}